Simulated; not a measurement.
{"formula": "C6H8FeN10O2S2", "space_group": "C2/c", "property": "optical response and colour of a metal", "method": {"name": "r²SCAN+rVV10", "program": "dft", "known_error": "In our tests on 21 metals, its reflectance near 633 nm missed the measured one by 4 percentage points in the median, but by 19 to 28 in copper, TiN and AuAl₂, and in an earlier test by 38 in VN."}, "notes": ["The spectrum is that of independent particles, without local fields or spin–orbit coupling. The free electrons' damping isn't calculated, but taken as 0.1 eV. The transitions between bands are smeared by 0.1 eV, and their lifetimes, which would smooth peaks and dips, are left out.", "A reflectance is a flat surface's at normal incidence, and the colour is that of its mirror reflection in daylight. They and ε are means over polarisations. The film is free-standing and has that mean ε, and the sunlight is AM1.5G. The sphere is far smaller than the wavelength, and a value for a range is a mean over photon energy. The dip is the lowest clear local minimum from 390 to 750 nm, and its place is only rough.", "The lowest plasmon is taken as the first energy at which ε₁ rises through zero with an ε₂ under 2, or under 5 if that zero is sharp. The strongest peak of energy loss can lie far higher.", "The remaining notes are on the crystal's structure and ground state.", "Without a U, r²SCAN+rVV10 can turn an insulating salt or complex with moments into a metal.", "r²SCAN+rVV10 can give a metal moments that are too large, or that the real one lacks, and can choose the wrong order."], "caution": "The crystal's structure or ground state is in some doubt; see the notes after the results.", "structure": {"cell": {"a": 21.914, "b": 5.615, "c": 11.437, "beta": 99.34}, "sites": [["Fe", "4c", 0.25, 0.25, 0], ["C", "8f", 0.1105, 0.1214, 0.0039], ["C", "8f", 0.1158, 0.1758, 0.6278], ["C", "8f", 0.1483, 0.4225, 0.355], ["O", "8f", 0.2484, 0.0204, 0.8523], ["N", "8f", 0.0133, 0.0729, 0.5384], ["N", "8f", 0.0756, 0.0386, 0.5537], ["N", "8f", 0.1689, 0.0816, 0.046], ["N", "8f", 0.1723, 0.1062, 0.6244], ["N", "8f", 0.1949, 0.4838, 0.898], ["H", "8f", 0.0917, 0.2552, 0.9409], ["H", "8f", 0.1011, 0.3209, 0.6789], ["H", "8f", 0.2266, 0.0448, 0.7718], ["H", "8f", 0.2342, 0.3602, 0.6411], ["S", "8f", 0.0832, 0.3085, 0.2957]], "relaxed_in": "r²SCAN+rVV10", "starting_structure": "a measured one from the Crystallography Open Database"}, "values": {"unscreened_plasma_energy_of_free_electrons_eV": 0.45, "least_unscreened_plasma_energy_over_polarisations_eV": 0.03, "polarisation_of_plasmon_and_onset": "in the direction in which the crystal conducts best", "lowest_plasmon_eV": 0.64, "interband_onset_eV": null, "width_of_clear_window_above_plasmon_eV": 0.12, "reflectance_percent": {"450 nm": 14, "550 nm": 12, "633 nm": 13, "650 nm": 12}, "permittivity_at_633_nm": {"ε1": 4.5, "ε2": 0.28}, "dip_in_reflectance": {"wavelength_nm": 420, "reflectance_percent": 6}, "interband_ε2": {"0.5 eV": 0.08, "0.75 eV": 0.42, "1 eV": 0.25, "1.25 eV": 0.0, "1.5 eV": 0.0, "2 eV": 0.44, "3 eV": 0.64, "5 eV": 0.59}, "colour_CIELAB": {"L*": 42, "a*": -1, "b*": -3, "C*": 3}, "sunlight_absorbed_by_an_opaque_piece_percent": 89, "daylight_through_a_10_nm_film_percent": 88, "width_of_hyperbolic_range_eV": 0.47, "absorption_of_a_small_sphere_in_water_um2_per_um3": {"400 to 700 nm": 5.2, "700 to 1350 nm": 0.23}, "mean_interband_ε2_from_800_to_2500_nm": 0.16}, "ground_state": {"method": "r²SCAN+rVV10", "program": "dft", "energy_above_hull_meV_per_atom": 338, "magnetic_order": "ferromagnetic", "kind_of_order_is_decided_in_this_method": false}, "notes_on_the_results": {"notes": ["The free electrons' plasma energy is 0.45 eV (0.7 along a, 0.3 along b and 0.0 perpendicular to the ab plane). The plasmon is given for light polarised in the direction in which the crystal conducts best. With the transitions between bands, the lowest plasmon lies at 0.64 eV, where that polarisation's ε₁ rises through zero and ε₂, with the free electrons' part, is 0.57.", "Up to 8 eV, the mean ε₂ of the transitions between bands has 5 peaks, of which the lowest in energy and the most prominent are 0.49 at 0.8 eV, 3.3 at 2.7 eV, 2.7 at 3.9 eV and 5.3 at 6.1 eV. For light polarised in the direction in which the crystal conducts best, the ε₂ of the transitions between bands is already over 1 at 0.3 eV, the lowest energy that is looked at, so no onset is given. But it falls under 1 higher up. Counting only energies below 5 eV, it stays there longest from 0.92 eV, and that stretch ends at 2.11 eV. It stays under 1 from the plasmon up to 0.77 eV, which is a clear window of 0.12 eV.", "At 633 nm, by axis, ε is 2.9 + 0.07i at 25° from c, 4.0 + 0.23i along b and 6.6 + 0.53i at 34° from a. Depending on the polarisation, the reflectance runs from 7 to 19%, a contrast of 13 points by the unrounded values.", "Between 0.5 and 5 eV, a small sphere of it in water absorbs with its most prominent peak at 0.52 eV, where its cross-section for each volume is 36 μm² per μm³ and ε is −3.6 + 0.50i for the polarisation that absorbs most. The sphere's plasmon needs ε₁ near −3.5 and a small ε₂.", "From 6.65 eV to 7.12 eV the crystal is hyperbolic: ε₁ is negative for one polarisation and positive for another, and in both larger in size than ε₂. The loss matters least at 6.88 eV, where ε is −3.0 + 1.2i at 22° from a and 3.1 + 1.2i at 13° from c. Its lower end is set by the negative ε₁, and just beyond it ε is −4.9 + 5.1i at 25° from a. Its upper end is set by the negative ε₁, and just beyond it ε is −0.93 + 0.96i at 25° from a. The next widest such range is from 0.30 to 0.63 eV.", "These are the figures of the magnetic order that is given, and can change much with that order. The plasma energy and colour can be far off if the moments are false. Local fields would change ε most for light polarised perpendicular to its chains.", "The remaining notes are on the crystal's structure and ground state.", "The magnetic order is undecided, since the lowest states are too close to rank with confidence.", "The ground state's Fermi level lies about 0.3 eV above a gap of about 1.3 eV, with 2 electrons between them for every 58 atoms, and about 0.9 eV below a gap of about 1.4 eV, with 8 holes between them for every 58 atoms."]}, "run_times": {"this_property": ["r²SCAN+rVV10 single point with independent-particle optics (58 atoms, 144 k-points, 357 bands, k·p interpolation between the k-points, spin-polarised): 5.8 min on 16 vCPUs (AMD EPYC)."]}}